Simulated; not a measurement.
{"formula": "Ni2TiIn", "space_group": "Fm-3m", "property": "relaxed structure and ground state", "method": {"name": "vdW-DF3-opt2", "program": "VASP 6.6.1", "in_general": "The crystal is relaxed with density functional theory in VASP, a plane-wave PAW code, using vdW-DF3-opt2, a nonlocal van der Waals functional, with spin. DFT starts from a learned potential's guess (PET-MAD or PET-OMat) where that lies near the starting structure, and from the starting structure too where the guess goes far. A few collinear magnetic orders are tried wherever a moment survives, and the relaxation keeps the starting symmetry unless such an order lowers it. All this is at 0 K, for perfectly ordered crystals, without zero-point energy, spin–orbit coupling or a Hubbard U. VASP gives the energies, forces and stresses, and our own optimiser moves the atoms and the cell, with the stress corrected for the finite cutoff."}, "values": {"volume_Å3_per_atom": 14.02, "density_g_per_cm3": 8.29, "formation_energy_eV_per_atom": -0.371, "band_gap_eV": 0.0, "magnetic_order": "none"}, "structure": {"cell": {"a": 6.076}, "sites": [["Ni", "8c", 0.25, 0.25, 0.25], ["Ti", "4a", 0, 0, 0], ["In", "4b", 0.5, 0.5, 0.5]], "relaxed_in": "vdW-DF3-opt2", "starting_structure": "a calculated one from the Materials Project", "before_relaxation": {"space_group": "Fm-3m", "cell": {"a": 6.126}, "sites": [["Ni", "8c", 0.25, 0.25, 0.25], ["Ti", "4a", 0, 0, 0], ["In", "4b", 0.5, 0.5, 0.5]]}}, "notes_on_the_results": {"notes": ["Relaxed Ni₂TiIn: space group Fm-3m, 4 atoms in the primitive cell, 14.02 Å³ per atom, 8.29 g/cm³", "Neighbours: Ni has 4 Ti at 2.63 Å, 4 In at 2.63 Å and 6 Ni at 3.04 Å. Ti has 8 Ni at 2.63 Å and 6 In at 3.04 Å. In has 8 Ni at 2.63 Å and 6 Ti at 3.04 Å.", "Formation energy: −0.371 eV per atom, from ferromagnetic fcc Ni (space group Fm-3m), ω-Ti (space group P6/mmm; vdW-DF3-opt2 puts this form 12 meV per atom lower than hcp Ti) and tetragonal In (space group I4/mmm).", "Magnetism: no moments. No lower state came from starting with parallel or opposed spins.", "Band gap (vdW-DF3-opt2): none, so it is a metal. The density of states at the Fermi level, averaged over about 0.1 eV, is 0.94 per eV per atom."]}, "run_times": {"this_calculation": ["VASP, vdW-DF3-opt2 single point, 13 runs (light settings): from 20 s (4 atoms, 432 k-points) to 3.0 min (8 atoms, 256 k-points, spin-polarised) on 16 vCPUs, summing to 17 min.", "The learned potential PET-OMat, finite-difference Hessian to precondition DFT's relaxation, 2 runs (4 atoms): 8 to 12 s each on 4 vCPUs.", "VASP, vdW-DF3-opt2 relaxation, 2 runs (4 atoms): 59 s (7×7×7 k-mesh, 2 steps) and 2.7 min (2,000 k-points, 3 steps) on 16 vCPUs (Intel Xeon).", "VASP, vdW-DF3-opt2 single point with band energies (4 atoms, 9×9×9 k-mesh, bands at 72 k-points): 60 s on 16 vCPUs (AMD EPYC).", "Together these used 5.7 vCPU-hours."]}}